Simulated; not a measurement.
{"formula": "Ba6Al4(B6O13)(B6O14)(BO3)2", "space_group": "P-1", "property": "relaxed structure and ground state", "method": {"name": "optB88-vdW", "program": "VASP 6.6.1", "in_general": "The crystal is relaxed with density functional theory in VASP, a plane-wave PAW code, using optB88-vdW, a nonlocal van der Waals functional, with spin. DFT starts from a learned potential's guess (PET-MAD or PET-OMat) where that lies near the starting structure, and from the starting structure too where the guess goes far. A few collinear magnetic orders are tried wherever a moment survives, and the relaxation keeps the starting symmetry unless such an order lowers it. All this is at 0 K, for perfectly ordered crystals, without zero-point energy, spin–orbit coupling or a Hubbard U. VASP gives the energies, forces and stresses, and our own optimiser moves the atoms and the cell, with the stress corrected for the finite cutoff."}, "structure": {"cell": {"a": 7.046, "b": 13.906, "c": 14.782, "alpha": 86.38, "beta": 89.05, "gamma": 83.34}, "sites": [["Ba", "2i", 0.0428, 0.1472, 0.2426], ["Ba", "2i", 0.0496, 0.6412, 0.2419], ["Ba", "2i", 0.2104, 0.9061, 0.4535], ["Ba", "2i", 0.2174, 0.4093, 0.453], ["Ba", "2i", 0.4245, 0.8883, 0.1748], ["Ba", "2i", 0.436, 0.3922, 0.1709], ["Al", "2i", 0.0503, 0.5932, 0.9657], ["Al", "2i", 0.0623, 0.176, 0.9573], ["Al", "2i", 0.2814, 0.6422, 0.627], ["Al", "2i", 0.2888, 0.1411, 0.6276], ["B", "2i", -0.001, 0.6092, 0.7703], ["B", "2i", 0.0109, 0.1136, 0.773], ["B", "2i", 0.1539, 0.6729, 0.4451], ["B", "2i", 0.1586, 0.1714, 0.4465], ["B", "2i", 0.2316, 0.365, 0.9332], ["B", "2i", 0.2518, 0.8646, 0.9241], ["B", "2i", 0.4161, 0.4452, 0.6476], ["B", "2i", 0.4203, 0.1165, 0.0343], ["B", "2i", 0.4236, 0.6282, 0.034], ["B", "2i", 0.4287, 0.9441, 0.647], ["B", "2i", 0.4252, 0.7255, 0.3387], ["B", "2i", 0.427, 0.2286, 0.3384], ["B", "2i", 0.4773, 0.3722, 0.8035], ["B", "2i", 0.4969, 0.1264, 0.1996], ["O", "2i", 0.0501, 0.3645, 0.1414], ["O", "2i", 0.0493, 0.8477, 0.1432], ["O", "2i", 0.0667, 0.8601, 0.9459], ["O", "2i", 0.0678, 0.595, 0.4254], ["O", "2i", 0.0765, 0.0934, 0.4233], ["O", "2i", 0.0787, 0.3017, 0.9632], ["O", "2i", 0.0907, 0.9505, 0.2637], ["O", "2i", 0.1051, 0.4509, 0.2714], ["O", "2i", 0.1197, 0.4602, 0.9511], ["O", "2i", 0.1463, 0.6556, 0.728], ["O", "2i", 0.1666, 0.1526, 0.732], ["O", "2i", 0.1667, 0.1994, 0.5347], ["O", "2i", 0.1731, 0.7037, 0.5316], ["O", "2i", 0.2222, 0.7312, 0.3725], ["O", "2i", 0.2295, 0.2329, 0.3775], ["O", "2i", 0.2874, 0.6277, 0.9702], ["O", "2i", 0.2975, 0.1146, 0.9649], ["O", "2i", 0.293, 0.3499, 0.8407], ["O", "2i", 0.3083, 0.8612, 0.8349], ["O", "2i", 0.3423, 0.5219, 0.5918], ["O", "2i", 0.3503, 0.0206, 0.5927], ["O", "2i", 0.3719, 0.1027, 0.1243], ["O", "2i", 0.3929, 0.5997, 0.1243], ["O", "2i", 0.389, 0.8732, 0.9899], ["O", "2i", 0.3998, 0.3464, 0.9946], ["O", "2i", 0.4068, 0.2117, 0.2399], ["O", "2i", 0.4165, 0.7085, 0.2407], ["O", "2i", 0.4458, 0.8527, 0.6152], ["O", "2i", 0.4542, 0.3557, 0.6119], ["O", "2i", 0.4503, 0.4587, 0.7374], ["O", "2i", 0.4895, 0.9584, 0.7337], ["O", "2i", 0.4913, 0.8185, 0.3518], ["O", "2i", 0.5026, 0.6794, 0.6522]], "relaxed_in": "optB88-vdW", "starting_structure": "a measured one from the Crystallography Open Database", "before_relaxation": {"space_group": "P-1", "cell": {"a": 7.007, "b": 13.88, "c": 14.702, "alpha": 86.48, "beta": 88.99, "gamma": 83.46}, "sites": [["Ba", "2i", 0.0414, 0.1458, 0.2423], ["Ba", "2i", 0.0496, 0.6409, 0.242], ["Ba", "2i", 0.2122, 0.9055, 0.4539], ["Ba", "2i", 0.2159, 0.408, 0.4531], ["Ba", "2i", 0.428, 0.8879, 0.175], ["Ba", "2i", 0.4365, 0.3904, 0.172], ["Al", "2i", 0.0504, 0.5927, 0.965], ["Al", "2i", 0.0606, 0.1786, 0.9574], ["Al", "2i", 0.2824, 0.6418, 0.6267], ["Al", "2i", 0.2862, 0.1408, 0.6279], ["B", "2i", 0.0008, 0.6096, 0.7693], ["B", "2i", 0.009, 0.1146, 0.7731], ["B", "2i", 0.1579, 0.671, 0.4459], ["B", "2i", 0.1603, 0.1692, 0.4467], ["B", "2i", 0.2328, 0.3674, 0.932], ["B", "2i", 0.2532, 0.8631, 0.9257], ["B", "2i", 0.4165, 0.4451, 0.6478], ["B", "2i", 0.4184, 0.1189, 0.0344], ["B", "2i", 0.4239, 0.6253, 0.0346], ["B", "2i", 0.4251, 0.9444, 0.6487], ["B", "2i", 0.4297, 0.7249, 0.3384], ["B", "2i", 0.431, 0.2268, 0.3397], ["B", "2i", 0.4791, 0.3731, 0.8033], ["B", "2i", 0.4978, 0.1275, 0.1992], ["O", "2i", 0.0455, 0.3628, 0.1416], ["O", "2i", 0.0495, 0.8474, 0.1429], ["O", "2i", 0.0704, 0.8541, 0.9475], ["O", "2i", 0.0718, 0.5944, 0.4251], ["O", "2i", 0.0781, 0.0927, 0.4229], ["O", "2i", 0.0804, 0.3062, 0.963], ["O", "2i", 0.0959, 0.9496, 0.2626], ["O", "2i", 0.1057, 0.45, 0.2699], ["O", "2i", 0.1167, 0.4602, 0.9514], ["O", "2i", 0.1481, 0.6542, 0.7271], ["O", "2i", 0.1618, 0.1524, 0.731], ["O", "2i", 0.1637, 0.197, 0.5353], ["O", "2i", 0.1713, 0.7014, 0.5326], ["O", "2i", 0.2299, 0.7291, 0.3744], ["O", "2i", 0.2335, 0.2306, 0.3796], ["O", "2i", 0.2888, 0.6241, 0.9712], ["O", "2i", 0.2939, 0.117, 0.9666], ["O", "2i", 0.2939, 0.3541, 0.84], ["O", "2i", 0.3095, 0.8564, 0.8363], ["O", "2i", 0.3438, 0.5227, 0.5926], ["O", "2i", 0.3489, 0.0215, 0.5949], ["O", "2i", 0.373, 0.1035, 0.1245], ["O", "2i", 0.3898, 0.5997, 0.1251], ["O", "2i", 0.3916, 0.869, 0.9908], ["O", "2i", 0.3989, 0.3515, 0.9935], ["O", "2i", 0.407, 0.2103, 0.2415], ["O", "2i", 0.4196, 0.7079, 0.2417], ["O", "2i", 0.4431, 0.8547, 0.616], ["O", "2i", 0.448, 0.356, 0.6131], ["O", "2i", 0.4587, 0.4586, 0.7366], ["O", "2i", 0.4843, 0.9577, 0.7363], ["O", "2i", 0.4966, 0.8169, 0.3523], ["O", "2i", 0.4998, 0.6813, 0.6508]]}}, "values": {"volume_Å3_per_atom": 12.59, "density_g_per_cm3": 3.73, "formation_energy_eV_per_atom": -2.979, "band_gap_eV": 4.57, "least_direct_gap_eV": 4.57, "magnetic_order": "none"}, "measured": ["The calculation began from the structure of COD 1560698 (Chen et al., Journal of Solid State Chemistry, 2016, doi:10.1016/j.jssc.2016.10.014)."], "notes_on_the_results": {"notes": ["Relaxed Ba₆Al₄(B₆O₁₃)(B₆O₁₄)(BO₃)₂: space group P-1, 114 atoms in the primitive cell, 12.59 Å³ per atom, 3.73 g/cm³", "Neighbours: Ba1 has 9 O at 2.71 to 3.29 Å [1 more O at 3.46 Å]. Ba2 has 9 O at 2.64 to 3.20 Å [2 more O at 3.54 to 3.64 Å]. Ba3 and Ba4 have 10 O at 2.68 to 3.41 Å [more O from 3.95 Å]. Ba5 has 9 O at 2.63 to 3.19 Å [1 more O at 3.68 Å]. Ba6 has 9 O (8 at 2.68 to 2.91 and 1 at 3.30 Å) [1 more O at 3.77 Å]. Al1 has 5 O at 1.78 to 1.98 Å. Al2, Al3 and Al4 have 4 O at 1.74 to 1.79 Å [AlO₄ tetrahedron, angles 103 to 117°]. B1, B2, B3, B4, B6, B7, B8, B9 and B10 have 3 O at 1.35 to 1.42 Å. B5, B11, B12, B13 and B14 have 4 O at 1.44 to 1.51 Å. O1, O20 and O21 have 1 B at 1.36 to 1.40 Å, 1 Al at 1.78 to 1.79 Å (B–O–Al 124 to 131°) and 2 Ba (1 at 2.83 to 2.93 and 1 at 3.29 to 3.41 Å). O2, O10, O11 and O12 have 1 B at 1.39 to 1.42 Å, 1 Al at 1.74 to 1.76 Å (B–O–Al 130 to 136°) and 2 Ba at 2.82 to 3.30 Å. O3, O13, O16 and O17 have 1 B at 1.35 to 1.39 Å, 1 Al at 1.74 to 1.79 Å (B–O–Al 126 to 137°) and 1 Ba at 2.82 to 3.01 Å. O4, O5, O7 and O8 have 1 B at 1.35 to 1.36 Å and 3 Ba at 2.64 to 2.95 Å. O6 has 1 B at 1.51 Å, 2 Al at 1.77 and 1.98 Å and 1 Ba at 3.20 Å. O9 has 1 B at 1.50 Å and 2 Al at 1.88 Å. O14, O15, O22, O23, O26 and O27 have 2 B at 1.37 to 1.51 Å (120 to 129° apart) and 2 Ba at 2.63 to 3.01 Å. O18, O19, O24, O25, O28, O29, O30 and O31 have 2 B at 1.37 to 1.50 Å (117 to 125° apart) and 1 Ba at 2.71 to 2.94 Å. O32 and O33 have 1 B at 1.44 to 1.45 Å, 1 Al at 1.75 Å (B–O–Al 135 to 136°) and 2 Ba at 2.69 to 2.76 Å. The shortest Al–Al distance is 2.88 Å, Ba–B 3.15 Å and Ba–Al 3.55 Å.", "Formation energy: −2.979 eV per atom, from bcc Ba (space group Im-3m), fcc Al (space group Fm-3m), α-rhombohedral B (space group R-3m) and O₂ molecules.", "Magnetism: no moments survive from a start with parallel spins.", "Band gap (optB88-vdW): 4.57 eV, direct, at Γ."]}, "run_times": {"this_calculation": ["The learned potential PET-MAD, first guess at the structure, which DFT may not use (114 atoms): 1.8 min on 4 vCPUs (AMD EPYC).", "VASP, optB88-vdW single point, 2 runs (114 atoms): 33 min (4 k-points, spin-polarised, light settings) and 40 min (16 k-points) on 32 vCPUs (AMD EPYC).", "The learned potential PET-OMat, finite-difference Hessian to precondition DFT's relaxation (114 atoms): 92 s on 4 vCPUs (AMD EPYC).", "VASP, optB88-vdW relaxation (114 atoms, 4 k-points, 4 steps): 63 min on 32 vCPUs (AMD EPYC).", "VASP, optB88-vdW single point with band energies (114 atoms, 8 k-points, bands at 49 k-points): 2.2 h on 32 vCPUs (AMD EPYC).", "Together these used 144 vCPU-hours."]}}